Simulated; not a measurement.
{"what": "The passage of one Rh atom through monolayer 1H-TaS₂ with two S vacancies, one in each face and as close as they can be.", "series": ["Metals through monolayer 1H-TaS₂ with two S vacancies, one in each face and as close as they can be (the metal changes)", "Rh through openings in monolayer 1H-TaS₂ (the opening changes)", "Rh through sheets with two chalcogen vacancies, one in each face and as close as they can be (the sheet changes)"], "method": "Plane-wave PAW DFT in our DFT code, with a smooth cutoff about 450 eV, Gaussian smearing of 0.1 eV, a dipole correction and a search for lower electronic states at each minimum and top. Structures, and every value that names no other method, are from rev-vdW-DF2 on a shifted 2×2 k-mesh, at its own lattice constant. The values of r²SCAN+rVV10, RPBE are single points at those structures, and not their own minima or saddles. RPBE has no dispersion. In our tests r²SCAN+rVV10 made cells of this sheet magnetic with no guest, which is probably false and makes that method's values noisy. Each value under energies includes the change that rev-vdW-DF2 gave on a shifted 4×4 k-mesh. The periodic cell is neutral, with one guest, and the sheet free-standing, with no substrate, metal film or field. Energies are static, with no zero-point or thermal terms, and with collinear spin and no spin–orbit coupling.", "search": "The learned potential PET-MAD-S 1.6 proposed the structures: it dropped the atom on up to ten spots of each face (or of one, where they're alike) and put it at 16 random places in the sheet, all within 2.5 Å of the defect's middle, and relaxed 10 ways through, of which 1 had its minima relaxed in DFT. The minima and tops given here were then relaxed in rev-vdW-DF2, with every atom free and the cell fixed, the tops by a climbing elastic band. The atom was also dropped into the widest channel in rev-vdW-DF2 itself. The path is the lowest over all those hops, which may be joined through copies by symmetry. Hops that looked far lower than the highest weren't climbed. No path was tried on which the atom stays behind in place of one of the sheet's, so a lower route may exist.", "lab_check": "The barriers are unchecked, as we found no measured one for a metal's passage through a known opening. Against related measurements, mostly on supported sheets or bulk crystals, r²SCAN+rVV10 missed two of our marks. Taking a top under the free atom's energy plus 0.3 eV as passable, it gave 4 of 5 reported outcomes (3 of them inferred with DFT's help), but not the only one that was blocked, Au at bilayer silica. For K on graphene it gave a binding 46% (0.46 eV) stronger, and a height just over 7% lower, than those on graphite, against marks of 25% and 7%. It met our marks on 6 bond lengths in graphene's holes (1.2% off on average; 4 are EXAFS fits of N-doped carbon powders) and on adatoms' sites and magnetism (5 of 6 right, but not Co's site).", "known_errors": "The search can miss a lower path or minimum. A second one, with other random starts and twice the effort, moved 5 of 58 random cases' barriers by over 0.1 eV: one down by 0.4 eV (53%), and four up by 8 to 14%. Another learned potential led DFT to a barrier over 0.1 eV lower in 2 of 27 (by 4 to 5%), and to such a deeper minimum in 1 of 28 (by 7% of its binding). Cells about twice as large moved 10 barriers by 0.05 eV on average (1.5% of their mean, but 45% of the smallest), and their binding energies by up to 7%, though the cases that depend most on the k-mesh weren't among them. In 4 cases VASP, on the same structures, differed by up to 0.02 eV in the barrier (at most 8%) and up to 0.13 eV in the binding energy (29% of that one).", "definitions": "A minimum counts if the guest has pulled none of the sheet's atoms from its place and lies within 3.3 Å of the defect's axis, or else only where no other was found. A landing is the lowest such one that an atom dropped from that side relaxed into, which can lie within the sheet, or at which the proposed paths stopped at over 2.1 Å from the middle on that side, if the way from there has the same top. A barrier is the path's top over that landing, so it leaves out the energy to get away again afterwards. The binding energy is the free atom's and the empty sheet's, less that of the deepest minimum that counts, which needn't lie on the path. A height is over the sheet's middle plane, as that lies about the atom. The solid metal is fcc Rh.", "empty_sheet": {"cell": "Ta16S30", "unstrained_lattice_constant_A": 3.325, "faces_are_alike": true, "widest_straight_channel_radius_to_the_nuclei_A": 1.89, "cell_moment_muB": {"rev-vdW-DF2": 0.0, "r²SCAN+rVV10": 0.36, "RPBE": 0.0}, "work_function_of_the_upper_face_eV": 5.96, "about": "This is the lowest form that was found from starts near the plain cut. One whose atoms have hopped to other sites could be lower.", "largest_move_as_the_opening_relaxed_A": 0.08}, "free_atom_moment_muB": {"rev-vdW-DF2": 3.0, "r²SCAN+rVV10": 3.0, "RPBE": 3.0}, "outcome": "In rev-vdW-DF2 the opening holds the atom 2.3 eV more tightly than the perfect sheet does, so getting away costs more than passing.", "energies": {"barrier_from_above_eV": {"rev-vdW-DF2": 1.56, "r²SCAN+rVV10": 1.68, "RPBE": 1.78}, "binding_energy_eV": {"rev-vdW-DF2": 6.95, "r²SCAN+rVV10": 6.7, "RPBE": 5.72}, "top_over_the_free_atom_eV": {"rev-vdW-DF2": -5.39, "r²SCAN+rVV10": -5.02, "RPBE": -3.95}, "deepest_minimum_over_the_solid_metal_eV": {"rev-vdW-DF2": -0.84}, "top_over_the_solid_metal_eV": {"rev-vdW-DF2": 0.72}, "deepest_minimum_over_an_adatom_on_the_perfect_sheet_eV": {"rev-vdW-DF2": -2.29, "r²SCAN+rVV10": -2.73, "RPBE": -2.22}, "top_over_an_adatom_on_the_perfect_sheet_eV": {"rev-vdW-DF2": -0.73, "r²SCAN+rVV10": -1.05, "RPBE": -0.45}}, "agreement": {"barrier_from_above": "The 3 functionals span 0.22 eV (14% of rev-vdW-DF2's value), and agree on the sign.", "binding_energy": "The 3 functionals span 1.23 eV (18% of rev-vdW-DF2's value), and agree on the sign.", "top_over_the_free_atom": "The 3 functionals span 1.44 eV (27% of rev-vdW-DF2's value), and agree on the sign."}, "rates": {"about": "log₁₀ of the passages a second of an atom at the upper landing, by Arrhenius's law with an assumed, and not calculated, attempt frequency of 10¹³ per second. It leaves out getting away on the far side, and the atom's leaving by easier ways.", "at_100_C": {"rev-vdW-DF2": -8.1, "r²SCAN+rVV10": -9.7, "RPBE": -11.0, "spread_in_decades": 3.0}, "at_400_C": {"rev-vdW-DF2": 1.3, "r²SCAN+rVV10": 0.4, "RPBE": -0.3, "spread_in_decades": 1.6}}, "landing_from_above": {"height_A": 1.19, "nearest_neighbours_A": {"Ta": [2.44, 2.44, 2.46]}, "guest_hirshfeld_moment_muB": 0.0, "guest_bader_charge_e": -0.78, "largest_move_of_a_sheet_atom_A": 0.26, "cell_moment_muB": {"rev-vdW-DF2": 0.0, "r²SCAN+rVV10": 0.52, "RPBE": 0.0}, "work_function_of_the_upper_face_eV": 5.82}, "top_of_the_path": {"height_A": 0.0, "nearest_neighbours_A": {"Ta": [2.38, 2.38, 2.38]}, "guest_hirshfeld_moment_muB": 0.0, "guest_bader_charge_e": -0.85, "largest_move_of_a_sheet_atom_A": 0.49, "cell_moment_muB": {"rev-vdW-DF2": 0.0, "r²SCAN+rVV10": 0.93, "RPBE": 0.0}, "work_function_of_the_upper_face_eV": 5.95, "energy_of_bending_the_sheet_alone_eV": 0.89}, "path": {"about": "From above to below, in rev-vdW-DF2, without the finer mesh. Energies count from the landing from above, and the images' include the smearing's entropy.", "steps": [{"minimum_eV": 0.0, "height_A": 1.19, "nearest_neighbours_A": {"Ta": [2.44, 2.44, 2.46]}}, {"hop": "climbed", "top_eV": 1.54, "images_height_A": [1.19, 0.74, 0.0, -0.72, -1.18], "images_eV": [0.0, 0.5, 1.55, 0.54, 0.0], "images_cell_moment_muB": [0, 0, 0, 0, 0]}, {"minimum_eV": 0.0, "height_A": -1.19, "nearest_neighbours_A": {"Ta": [2.44, 2.44, 2.46]}}], "crosses_this_far_from_the_axis_A": 0.0}, "structures": {"about": "Cartesian positions in Å, from rev-vdW-DF2, of the guest and of 24 of the sheet's atoms about its way.", "cell": [[13.302, 0.0, 0.0], [-6.651, 11.52, 0.0], [0.0, 0.0, 17.0]], "empty": ["Ta -1.70 0.98 0.00", "Ta -3.27 3.82 0.00", "S -1.63 2.81 1.59", "S -1.63 2.81 -1.59", "Ta 1.66 -4.81 0.00", "Ta 0.00 -1.87 0.00", "S 1.60 -2.83 1.56", "S 1.60 -2.83 -1.56", "Ta 1.62 0.94 0.00", "S 3.25 0.03 1.56", "S 3.25 0.03 -1.56", "Ta -0.02 3.83 0.00", "S 1.65 2.81 1.55", "S 1.65 2.81 -1.55", "Ta 3.28 -1.90 0.00", "Ta 4.99 0.97 0.00", "Ta 3.32 3.88 0.00", "Ta -4.94 0.92 0.00", "S -3.25 0.01 1.59", "S -3.25 0.01 -1.59", "Ta -1.70 -4.82 0.00", "Ta -3.33 -1.90 0.00", "S -1.61 -2.83 1.55", "S -1.61 -2.83 -1.55"], "landing_from_above": ["Rh -0.04 0.03 1.19", "Ta -1.88 1.08 -0.06", "Ta -3.36 3.84 -0.03", "S -1.66 2.88 1.56", "S -1.62 2.90 -1.62", "Ta 1.67 -4.85 -0.01", "Ta 0.00 -2.13 0.03", "S 1.67 -2.90 1.60", "S 1.68 -2.84 -1.56", "Ta 1.84 1.06 0.03", "S 3.35 0.00 1.60", "S 3.30 -0.03 -1.56", "Ta 0.00 3.88 0.01", "S 1.67 2.90 1.59", "S 1.63 2.87 -1.57", "Ta 3.37 -1.95 0.03", "Ta 5.03 0.98 -0.01", "Ta 3.36 3.87 -0.01", "Ta -5.01 0.99 -0.03", "S -3.33 0.00 1.56", "S -3.33 -0.04 -1.62", "Ta -1.67 -4.84 -0.01", "Ta -3.36 -1.94 0.01", "S -1.67 -2.89 1.59", "S -1.67 -2.85 -1.57"], "top_of_the_path": ["Rh -0.02 0.02 0.00", "Ta -2.08 1.20 0.00", "Ta -3.39 3.91 0.00", "S -1.67 2.94 1.62", "S -1.67 2.94 -1.61", "Ta 1.69 -4.86 0.00", "Ta 0.01 -2.36 0.00", "S 1.71 -2.91 1.61", "S 1.71 -2.91 -1.61", "Ta 2.06 1.17 -0.01", "S 3.37 -0.03 1.61", "S 3.38 -0.03 -1.62", "Ta -0.01 3.89 0.00", "S 1.66 2.92 1.61", "S 1.66 2.93 -1.61", "Ta 3.38 -1.95 0.00", "Ta 5.06 0.97 0.00", "Ta 3.36 3.87 0.00", "Ta -5.08 0.98 0.00", "S -3.39 -0.02 1.62", "S -3.38 -0.02 -1.61", "Ta -1.67 -4.85 0.00", "Ta -3.37 -1.94 0.00", "S -1.70 -2.90 1.61", "S -1.70 -2.90 -1.61"]}, "run_times": ["relaxation with rev-vdW-DF2 in our DFT code (3 atoms): 9 s on 8 vCPUs (AMD EPYC).", "starting structures, relaxed by the learned potential PET-MAD-S 1.6 (46 atoms): 27 s on 4 vCPUs (AMD EPYC).", "rev-vdW-DF2 relaxations in our DFT code, with searches for lower electronic states, 20 runs (46 to 47 atoms): 79 to 413 s each on 16 vCPUs (AMD EPYC).", "a search for resting places and paths, by the learned potential PET-MAD-S 1.6 (47 atoms): 437 s on 8 vCPUs (AMD EPYC).", "rev-vdW-DF2 climbing elastic band in our DFT code, with a search for lower electronic states at its top, 2 runs (47 atoms): 386 to 461 s each on 16 vCPUs (AMD EPYC).", "single points in our DFT code, with searches for lower electronic states, by rev-vdW-DF2, r²SCAN+rVV10, RPBE, 4 runs (1 to 47 atoms): 40 to 1,798 s each on 16 vCPUs (AMD EPYC).", "single points in our DFT code, with searches for lower electronic states, by rev-vdW-DF2 (46 atoms): 134 s on 16 vCPUs (AMD EPYC).", "rev-vdW-DF2 relaxation of the solid metal in our DFT code (1 atoms): 13 s on 8 vCPUs (AMD EPYC)."]}